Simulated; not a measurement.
{"formula": "Cs3Sr2UO6", "space_group": "C2/m", "property": "band gap", "method": {"name": "HSE06, without phonons or spin–orbit coupling", "program": "dft", "known_error": "We have no test on such magnets, and in our tests on four magnetic dioxides of actinides HSE06 missed the measured gap by 0.3 eV on average."}, "notes": ["Spin–orbit coupling, which is left out, splits a partly filled f shell, and may change this gap markedly.", "Coordinates of k are in the reciprocal axes of the conventional cell.", "The remaining notes are on the crystal's structure and ground state.", "The ground state's moments on uranium are the spins alone, without the orbital moments that spin–orbit coupling brings. The real moments on uranium, and their order, may be quite different, or they may vanish.", "r²SCAN+U can choose the wrong magnetic order, or give one to a crystal that really has none."], "caution": "The crystal's structure or ground state is in some doubt; see the notes after the results.", "structure": {"cell": {"a": 6.405, "b": 11.085, "c": 7.161, "beta": 107.14}, "sites": [["Cs", "2a", 0, 0, 0], ["Cs", "4g", 0, 0.3311, 0], ["Sr", "4h", 0, 0.1665, 0.5], ["U", "2d", 0, 0.5, 0.5], ["O", "4i", 0.2691, 0, 0.6748], ["O", "8j", 0.2014, 0.3558, 0.6706]], "relaxed_in": "r²SCAN+U (U = 1 eV on uranium)", "starting_structure": "a calculated one from the Alexandria database"}, "values": {"band_gap_eV": 2.94, "gap_type": "direct", "valence_top_at": "zone-boundary point k = (0.5, 0.5, −0.5)", "conduction_bottom_at": "zone-boundary point k = (0.5, 0.5, −0.5)", "least_direct_gap_eV": 2.94, "band_gap_with_spin_orbit_eV": null, "sizes_of_the_largest_moments_within_atomic_spheres_μB": {"U": 0.9}}, "ground_state": {"method": "r²SCAN+U", "program": "dft", "energy_above_hull_meV_per_atom": 0, "band_gap_eV": 1.95, "band_gap_with_spin_orbit_eV": 1.82, "magnetic_order": "ferromagnetic", "kind_of_order_is_decided_in_this_method": false}, "notes_on_the_results": {"notes": ["Both edges belong to the majority spin.", "HSE06 with spin–orbit coupling isn't set up here for magnets. The change that the coupling makes in r²SCAN+U would leave a gap of 2.81 eV, but what it does to this partly filled shell there needn't hold in HSE06.", "The remaining notes are on the crystal's structure and ground state.", "The magnetic order is undecided, since the lowest states are too close to rank with confidence."]}, "run_times": {"this_property": ["HSE06 single point with band energies, 2 runs (12 atoms, 30 k-points, bands at 5 k-points, spin-polarised): 3.3 to 3.5 min each on 16 vCPUs (Intel Xeon).", "PBEsol+U single point, 2 runs (12 atoms, 18 k-points, spin-polarised): 10 to 17 s each on 4 vCPUs (Intel Xeon).", "PBEsol+U search for the lowest filling of the orbitals (12 atoms, 18 k-points, spin-polarised, light settings): 62 s on 4 vCPUs (Intel Xeon).", "Together these used 1.9 vCPU-hours."]}}